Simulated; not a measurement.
{"formula": "NaSb2", "space_group": "C2/m", "property": "relaxed structure and formation energy", "method": {"name": "r²SCAN+rVV10", "program": "dft"}, "notes": ["A learned potential took the relaxation's first steps, and DFT finished it. No distortion of lower symmetry was looked for, except any that an order of spins or orbitals brings, so the crystal may be unstable against one.", "The values with spin–orbit coupling rest on a further run, with no atom moved. All the others leave it out.", "The hull is built from a list of measured and predicted phases of these elements, in the same method. Most of those were relaxed by a learned potential and then loosely by DFT, which in a few left the potential's cell as it was.", "A label such as Sb1 counts that element's sites, in the structure's order.", "The formation energy is relative to bcc Na and rhombohedral Sb.", "Our list of phases has no other structure of this formula, so none was compared."], "caution": "Some of these results are doubtful; see the notes after them.", "values": {"formation_energy_eV_per_atom": -0.278, "energy_above_hull_meV_per_atom": 14, "cohesive_energy_eV_per_atom": 2.52, "band_gap_eV": 0.15, "gap_is_direct": false, "least_direct_gap_eV": 0.47, "density_g_per_cm3": 4.83, "volume_Å3_per_atom": 30.51, "magnetic_order": "none", "formation_energy_with_spin_orbit_eV_per_atom": -0.278, "band_gap_with_spin_orbit_eV": 0.1, "least_direct_gap_with_spin_orbit_eV": 0.43, "dimensions_of_bonding": 3, "is_polar": false, "nearest_neighbours_Å": {"Sb–Sb": 2.86, "Na–Sb": 3.24}, "neighbours": {"Na": "6 Sb at 3.24 to 3.38 Å and 2 Na at 3.79 Å [2 more Sb at 4.00 Å]", "Sb1": "2 Sb at 2.88 Å (95° apart) and 4 Na (1 at 3.24, 1 at 3.29 and 2 at 3.38 Å)", "Sb2": "3 Sb (1 at 2.86 and 2 at 2.88 Å) and 2 Na at 3.34 Å [2 more Na at 4.00 Å]"}, "lowest_mixture_of_other_formulas": [{"formula": "NaSb", "space_group": "P2_1/c", "share_of_atoms": 0.667, "formation_energy_eV_per_atom": -0.437, "structure_is_from": "the Materials Project"}, {"formula": "Sb", "share_of_atoms": 0.333}], "energy_above_that_mixture_meV_per_atom": 14}, "structure": {"cell": {"a": 13.311, "b": 4.23, "c": 6.508, "beta": 87.67}, "sites": [["Na", "4i", 0.1551, 0, 0.1523], ["Sb", "4i", 0.1749, 0, 0.654], ["Sb", "4i", 0.4701, 0, 0.2915]], "relaxed_in": "r²SCAN+rVV10", "before_relaxation": {"source": "a guess, made by putting other elements into another crystal's structure, and relaxing or resizing it with learned potentials", "space_group": "C2/m", "cell": {"a": 13.298, "b": 4.271, "c": 6.539, "beta": 92.62}, "sites": [["Na", "4i", 0.1508, 0, 0.1398], ["Sb", "4i", 0.181, 0, 0.6459], ["Sb", "4i", 0.4614, 0, 0.2925]]}}, "notes_on_the_results": {"notes": ["With a gap as narrow as this crystal's, r²SCAN+rVV10 can put the wrong valley lowest, as it does in Ge.", "No moments survive from a start with parallel spins.", "The band gap is indirect, from the zone-boundary point k = (0, 0, 0.5) to the zone-boundary point k = (1, 0, 0). The least direct gap lies at the zone-boundary point k = (0, 0, 0.5). Here k is in the reciprocal axes of the conventional cell.", "In r²SCAN+rVV10, a gap as narrow as this crystal's is often half the real one, or less."], "on_the_method": {"known_error": "On compounds with a large volume per atom in our tests, it missed measured formation enthalpies by 0.06 eV per atom and volumes by 1.7% on average. Its competing phases and elements may have used any of our builds. Put on one zero, their energies agreed within 0.13 meV per atom in nine of ten, but about one magnetic run in fifty ended in another state."}}, "run_times": {"relaxation_and_ground_state": ["The learned potential PET-MAD, first guess at the structure, which DFT may not use (6 atoms): 11 s on 4 vCPUs (AMD EPYC).", "r²SCAN+rVV10 single point, 5 runs (6 atoms): from 6 s (72 k-points, light settings) to 17 s (192 k-points) on 4 vCPUs (Intel Xeon), summing to 54 s.", "r²SCAN+rVV10 relaxation (6 atoms, 192 k-points, 8 steps): 13 s on 16 vCPUs (Intel Xeon).", "r²SCAN+rVV10 single point with band energies (6 atoms, 128 k-points, bands at 196 k-points): 14 s on 16 vCPUs (Intel Xeon).", "r²SCAN+rVV10 single point with band energies (6 atoms, 128 k-points, bands at 10 k-points): 11 s on 4 vCPUs (Intel Xeon).", "r²SCAN+rVV10+SOC single point with band energies (6 atoms, 72 k-points, bands at 12 k-points): 9 s on 16 vCPUs (Intel Xeon).", "Together these used 15 vCPU-minutes."]}}